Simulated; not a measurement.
{"formula": "C8H10O4", "space_group": "P-1", "property": "refractive index and optical absorption", "method": {"name": "r²SCAN+rVV10 by independent particles, moved to HSE06's gap, without excitons, local fields, phonons or spin–orbit coupling", "program": "dft", "known_error": "In our tests on three crystals of molecules or rare-gas atoms the refractive index was 6 to 9% too high, partly because their relaxed cells are denser than the measured ones."}, "notes": ["Local fields, which are strong in a molecule or a molecular ion, would lower the index most along its bonds, and can halve the birefringence, though they hardly changed a carbonate's.", "The onsets rest on HSE06's gap, which is too narrow in such crystals, and leave out excitons, which lower a real edge and so take back much of that error, or reverse it. In our two tests, that gap lay 0.3 and 0.4 eV above the measured edge of absorption.", "Coordinates of k are in the reciprocal axes of the conventional cell.", "The remaining notes are on the crystal's structure and ground state.", "In a crystal of molecules, the gap in r²SCAN+rVV10 was typically 35 to 45% narrower than by G₀W₀ in our tests."], "values": {"refractive_index_at_long_wavelengths": 1.63, "electronic_permittivity": 2.65, "refractive_index_at_589_nm": 1.65, "refractive_index_at_589_nm_by_polarisation": {"at 32° from c": 1.56, "at 48° from b": 1.61, "at 20° from a": 1.76}, "birefringence_at_long_wavelengths": 0.18, "birefringence_at_589_nm": 0.196, "abbe_number": 50, "onset_of_direct_absorption_at_1_per_μm_eV": 5.53, "onset_above_band_gap_eV": 0.16, "onset_of_direct_absorption_at_10_per_μm_eV": 6.62, "direct_absorption_at_589_nm_per_μm": 0, "efficiency_of_an_ideal_solar_cell_0.5_μm_thick_by_direct_absorption_percent": 0.0}, "structure": {"cell": {"a": 6.175, "b": 6.718, "c": 10.671, "alpha": 74.08, "beta": 72.75, "gamma": 64.38}, "sites": [["C", "2i", 0.0226, 0.2632, 0.1468], ["C", "2i", 0.0349, 0.0747, 0.2638], ["C", "2i", 0.1031, 0.852, 0.2203], ["C", "2i", 0.1269, 0.2582, 0.4055], ["C", "2i", 0.2143, 0.053, 0.3442], ["C", "2i", 0.3733, 0.7421, 0.1701], ["C", "2i", 0.4612, 0.1974, 0.8111], ["C", "2i", 0.4796, 0.9812, 0.2662], ["H", "2i", 0.0041, 0.8817, 0.1433], ["H", "2i", 0.0391, 0.7395, 0.3039], ["H", "2i", 0.1177, 0.5874, 1.0078], ["H", "2i", 0.1521, 0.875, 0.6758], ["H", "2i", 0.2071, 0.9184, 0.4297], ["H", "2i", 0.2209, 0.4274, 0.4798], ["H", "2i", 0.2684, 0.283, 0.8518], ["H", "2i", 0.398, 0.0825, 0.6637], ["H", "2i", 0.4331, 0.6055, 0.1163], ["H", "2i", 0.5149, 0.125, 0.1996], ["O", "2i", 0.0935, 0.6266, 0.564], ["O", "2i", 0.1136, 0.7189, 0.9326], ["O", "2i", 0.1262, 0.3921, 0.13], ["O", "2i", 0.2999, 0.2962, 0.4306]], "relaxed_in": "r²SCAN+rVV10", "starting_structure": "a measured one from the Crystallography Open Database"}, "ground_state": {"method": "r²SCAN+rVV10", "program": "dft", "energy_above_hull_meV_per_atom": 158, "magnetic_order": "none"}, "notes_on_the_results": {"notes": ["Every transition is moved up by 0.99 eV, which makes the least direct gap 5.38 eV, as in HSE06. That is also its band gap, to within 0.02 eV.", "The transition across r²SCAN+rVV10's least direct gap, at the zone-boundary point k = (0.5, 0, 0.5), is weak: its Kane energy 2|p|²/m is 0.05 eV, as a mean over polarisations. The first transition at that point whose mean Kane energy is 1 eV or more lies 1.46 eV higher.", "Some polarisation reaches 1 per μm at 5.39 eV, and at 6.65 eV all of them do, a spread of 1.26 eV. The first polarisation lies at 35° from b and the last at 31° from c, 53° apart. In between, the strongest absorption falls back to 0.30 per μm, at 6.40 eV.", "Up to 12 eV, the mean ε₂, smoothed by 0.1 eV, has peaks of 0.22 at 6.1 eV, 4.7 at 6.8 eV, 3.2 at 8.2 eV and 1.3 at 9.7 eV.", "The remaining notes are on the crystal's structure and ground state.", "Its volume ends 7% smaller than in the measured structure from which it began. The calculation leaves out thermal and zero-point expansion."]}, "run_times": {"this_property": ["HSE06 single point with band energies (44 atoms, 18 k-points, bands at 8 k-points): 46 s on 16 vCPUs (Intel Xeon).", "r²SCAN+rVV10 single point with independent-particle optics (44 atoms, 60 k-points, 164 bands, k·p interpolation between the k-points): 70 s on 16 vCPUs (Intel Xeon).", "r²SCAN+rVV10 single point with independent-particle optics (44 atoms, 60 k-points, 1 k-point for the optics, 64 empty bands): 25 s on 16 vCPUs (Intel Xeon).", "Together these used 38 vCPU-minutes."]}}